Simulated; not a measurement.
{"formula": "KHSO5·H2O", "space_group": "C2/c", "property": "band gap under pressure", "method": {"name": "r²SCAN+rVV10, from cells of slightly less and more volume with the shape and atoms relaxed, at 0 K", "program": "dft", "known_error": "In our tests of r²SCAN on nine mostly stiff crystals without moments, the gap's dE/d ln V was on average 1.0 eV from the measured one and its dE/dP 7 meV per GPa, though a soft crystal's error per GPa can be many times that."}, "notes": ["Its molecules, chains or layers are only weakly bound to one another, so the modulus, and any slope per GPa, is rough.", "The remaining notes are on the crystal's structure and ground state.", "The gap in r²SCAN+rVV10 is typically 20 to 30% too narrow, by our tests."], "caution": "Some of these results are doubtful; see the notes after them.", "values": {"gap_slope_with_pressure_meV_per_GPa": -12.2, "gap_slope_with_log_volume_eV": 0.31, "least_direct_gap_slope_with_log_volume_eV": 0.13, "hydrostatic_bulk_modulus_GPa": 25.2}, "structure": {"cell": {"a": 18.001, "b": 7.646, "c": 7.313, "beta": 90.66}, "sites": [["K", "8f", 0.1802, 0.1194, 0.3776], ["H", "8f", 0.0382, 0.1806, 0.0525], ["H", "8f", 0.047, 0.3782, 0.3762], ["H", "8f", 0.0488, 0.3126, 0.5741], ["S", "8f", 0.1516, 0.3595, 0.8568], ["O", "8f", 0.0409, 0.2718, 0.4486], ["O", "8f", 0.0787, 0.4119, 0.7873], ["O", "8f", 0.0888, 0.1235, 0.0424], ["O", "8f", 0.1369, 0.275, 0.0597], ["O", "8f", 0.1856, 0.2237, 0.7477], ["O", "8f", 0.2002, 0.4983, 0.41]], "relaxed_in": "r²SCAN+rVV10", "starting_structure": "a calculated one from the Materials Project"}, "ground_state": {"method": "r²SCAN+rVV10", "program": "dft", "energy_above_hull_meV_per_atom": 96, "band_gap_eV": 5.45, "magnetic_order": "none"}, "notes_on_the_results": {"notes": ["With 2% less and more volume (steps of 0.02 in ln V), and the shape and atoms relaxed, the pressure changes by +0.53 and −0.47 GPa, which is a bulk modulus of 25.2 GPa. Each 1% of volume changes a by 0.23%, b by 0.31% and c by 0.46%, and the angles too.", "The r²SCAN+rVV10 gap changes by −6 meV when squeezed and by +6 meV when stretched, so dE/d ln V is 0.31 eV and dE/dP is −12.2 meV per GPa.", "The least direct gap changes by −2 meV when squeezed and by +3 meV when stretched, so its dE/d ln V is 0.13 eV and its dE/dP is −5.3 meV per GPa.", "A slope of under 1 eV in the volume is within the method's error, so even its sign is unsure."]}, "run_times": {"this_property": ["r²SCAN+rVV10 relaxation in a fixed cell, 9 runs (44 atoms, 72 k-points): from 11 s (1 step) to 83 s (10 steps) on 16 vCPUs, summing to 6.0 min.", "r²SCAN+rVV10 single point with band energies, 3 runs (44 atoms, 24 k-points, bands at 26 k-points): 9 to 13 s each on 16 vCPUs, summing to 32 s.", "Together these used 1.7 vCPU-hours."]}}